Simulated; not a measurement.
{"formula": "SrAlIO6", "space_group": "P-31c", "property": "lattice thermal conductivity", "of": {"temperature_K": 600}, "method": {"name": "the phonons' Boltzmann equation with three-phonon, four-phonon and isotope scattering, and wave-like tunnelling between branches, on forces from r²SCAN", "program": "The DFT code, phono3py 4.13 and FourPhonon 1.3, with our own scripts for the force constants", "known_error": "In our test of r²SCAN near 300 K on 44 crystals that are bonded in three dimensions, it lay typically 13% above single crystals' measured values and 50% above polycrystals', and one in ten was off by a factor of 2."}, "notes": ["The crystal is taken as perfectly ordered, and any mixing of its elements on one kind of site, as in a solid solution, would usually lower the conductivity, and greatly if their masses differ widely.", "The conductivity is a mean over directions, for the perfect lattice as it is at 0 K, whether or not that survives to this temperature.", "The force constants were fitted to the forces in 78 randomly displaced supercells, with Born charges found by perturbation theory with r²SCAN.", "The strongest bonds set the cubic forces' share, which says little of a loosely held atom.", "The carriers' medians are weighted by the heat that each mode carries, and that of the free path needn't be the product of the other two. These medians follow whichever modes still carry the heat, so more scattering can raise them.", "Branches are counted from the lowest at each wavevector.", "The phonons' mesh has 405 wavevectors, and a listed mode's share of the heat is that of all its equivalent wavevectors together. The modes nearest Γ also stand for the longer waves that the mesh misses, so their shares, and those of the lowest frequencies, depend on the mesh.", "Tunnelling between branches is in the conductivity, and is left out of the shares of the heat and of the medians.", "Wavevectors q are in the reciprocal axes of the conventional cell.", "The values leave out spin–orbit coupling.", "The remaining notes are on the crystal's structure and ground state.", "The gap in r²SCAN is typically 20 to 30% too narrow, by our tests."], "values": {"conductivity_W_per_m_K": 4.3, "conductivity_by_axis_W_per_m_K": {"a": 5.1, "b": 5.1, "c": 2.6}, "isotopically_pure_conductivity_W_per_m_K": 4.3, "conductivity_in_100_nm_grains_W_per_m_K": 3.5, "conductivity_by_axis_within_one_100_nm_grain_W_per_m_K": {"a": 4.2, "b": 4.2, "c": 2.0}, "frequency_below_which_heat_is_carried_in_100_nm_grains_cm-1": {"50%": 86, "90%": 289}, "percent_of_heat_by_the_lowest_three_branches_in_100_nm_grains": 51, "lattice_thermal_diffusivity_mm2_per_s": 1.5, "isochoric_heat_capacity_MJ_per_m3_K": 2.83, "heat_carriers": {"median_free_path_nm": 14, "median_speed_km_per_s": 3.1, "median_lifetime_ps": 4.7, "percent_of_heat_capacity_that_carries_half_the_heat": 1.6}, "frequency_below_which_heat_is_carried_cm-1": {"50%": 76, "90%": 213}, "percent_of_heat_by_frequency_cm-1": {"0 to 50": 17, "50 to 100": 53, "100 to 150": 13, "150 to 200": 6, "200 to 250": 3, "250 to 300": 1, "300 to 350": 1, "350 to 400": 1, "400 to 450": 1, "over 450": 4}, "percent_of_heat_by_branch": {"1": 15, "2": 18, "3": 24, "4": 7, "5": 8, "6": 5, "7 to 54": 22}, "modes_that_carry_the_most_heat": [{"branch": 3, "at": "q = (1/9, 0, 0)", "equivalent_wavevectors": 6, "frequency_cm-1": 60, "speed_km_per_s": 6.8, "lifetime_ps": 14, "percent_of_heat": 8.2}, {"branch": 3, "at": "q = (1/9, 0, 1/5)", "equivalent_wavevectors": 12, "frequency_cm-1": 66, "speed_km_per_s": 6.4, "lifetime_ps": 6.9, "percent_of_heat": 5.9}, {"branch": 2, "at": "q = (1/9, 0, 1/5)", "equivalent_wavevectors": 12, "frequency_cm-1": 38, "speed_km_per_s": 4.1, "lifetime_ps": 11, "percent_of_heat": 3.9}, {"branch": 1, "at": "q = (1/9, 0, 1/5)", "equivalent_wavevectors": 12, "frequency_cm-1": 34, "speed_km_per_s": 3.5, "lifetime_ps": 12, "percent_of_heat": 3.1}, {"branch": 3, "at": "q = (0, 0, 1/5)", "equivalent_wavevectors": 2, "frequency_cm-1": 32, "speed_km_per_s": 5.1, "lifetime_ps": 37, "percent_of_heat": 3.0}, {"branch": 5, "at": "q = (1/9, 0, 2/5)", "equivalent_wavevectors": 12, "frequency_cm-1": 80, "speed_km_per_s": 5.2, "lifetime_ps": 4.4, "percent_of_heat": 1.9}, {"branch": 2, "at": "q = (1/9, 0, 0)", "equivalent_wavevectors": 6, "frequency_cm-1": 36, "speed_km_per_s": 4.2, "lifetime_ps": 8.2, "percent_of_heat": 1.9}, {"branch": 2, "at": "q = (1/9, 0, 2/5)", "equivalent_wavevectors": 12, "frequency_cm-1": 53, "speed_km_per_s": 3.4, "lifetime_ps": 8.8, "percent_of_heat": 1.6}], "heat_capacity_weighted_anharmonic_linewidth_percent_of_frequency": 2.3, "cubic_forces_at_classical_thermal_displacements_percent_of_harmonic": 17, "four_phonon_percent_of_heat_carrying_phonons_scattering": 7, "tunnelling_percent_of_conductivity": 9}, "structure": {"cell": {"a": 5.035, "c": 10.849}, "sites": [["Sr", "2b", 0, 0, 0], ["Al", "2c", "1/3", "2/3", 0.25], ["I", "2d", "2/3", "1/3", 0.25], ["O", "12i", 0.0043, 0.3825, 0.6523]], "relaxed_in": "r²SCAN", "starting_structure": "a calculated one from the Alexandria database"}, "ground_state": {"method": "r²SCAN", "program": "dft", "energy_above_hull_meV_per_atom": 0, "magnetic_order": "none"}, "notes_on_the_results": {"notes": ["The conductivity would be 8% higher without four-phonon scattering, and unchanged in the relaxation-time approximation.", "Our own correction for the longest sound waves, which phono3py's mesh samples poorly, gives 11% of the conductivity.", "The grains' walls are taken to scatter every phonon. The conductivity in grains includes 0.38 W/(m K) of tunnelling, which was calculated again with the walls' scattering added to the modes' widths. The values by axis within one grain include tunnelling.", "Tunnelling isn't calculated again for the mean values without four-phonon scattering and with one isotope of each element, but is held at 0.37 W/(m K).", "By the fitted force constants, the lowest optical mode at Γ is 72 cm⁻¹, moving the atoms mostly perpendicular to c, with 51% of its kinetic energy on I, 39% on O and 10% on Al; and the lowest mode of the waves that double the cell, at A, is 45 cm⁻¹, moving the atoms mostly perpendicular to c, with 40% of its kinetic energy on I, 30% on O and 21% on Sr. A mode can be low because its atoms are heavy, so these shares needn't show which atom is held most loosely.", "A separate calculation of its harmonic spectrum, by frozen waves, found no imaginary mode at its own wavevectors."]}, "run_times": {"this_property": ["Drawing of randomly displaced supercells: 3 s on 4 vCPUs (Intel Xeon).", "r²SCAN single point, 42 runs: from 14 s (54 atoms, 3 k-points) to 38 s (90 atoms, 2 k-points) on 4 vCPUs (Intel Xeon), summing to 18 min.", "r²SCAN single point, 40 runs: from 4 s (72 atoms, 4 k-points) to 33 s (90 atoms, 6 k-points) on 16 vCPUs, summing to 8.4 min.", "r²SCAN DFPT permittivity and Born charges with their ground state (18 atoms, 48 k-points, further k-points of its own for the field's response): 21 s on 16 vCPUs (Intel Xeon).", "phono3py and FourPhonon, phonon Boltzmann transport with three-phonon scattering and randomly sampled four-phonon processes, after a fit of force constants to given forces (18 atoms, 405 three-phonon q-points): 4.5 min on 16 vCPUs (AMD EPYC).", "Together these used 4.7 vCPU-hours."]}}